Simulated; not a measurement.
{"formula": "Ca2Pt4Ga3Bi", "space_group": "P-4m2", "property": "orbital make-up of the electronic states", "method": {"name": "r²SCAN, with Löwdin's projections of the states", "program": "our DFT code", "known_error": "In our tests on 61 crystals, our DFT code and VASP agreed within 0.05 eV on a centre and 1 point on a share nine times in ten, but another choice of orbitals often changes a share by 10 to 60% of itself, and typically moves a centre by 0.1 eV, or by 0.3 for an early metal's d and 0.7 for a metal's p."}, "notes": ["Our DFT code projects the states on free atoms' orbitals, made orthogonal by Löwdin's method, and our own script averages over energy, so counts and shares are approximate.", "A shell's centre is the mean energy of the middle 80% of its filled states, over all its element's atoms, and its marks are the means around their 10% and 90% points. Its count includes its share of the bonds, so a formally empty shell has one too.", "Energies are from the Fermi level, and states are counted down to −12 eV, or −17 for Ga 4s, Ga 4p, Bi 6s and Bi 6p. A shell may have gaps between its marks, so its centre is a mean and needn't be a level. Weight in a distant band can pull a mark far out, and the centre too.", "Densities of states are of both spins, and are converged to about 5%, except beside narrow peaks and in dips. Those at the Fermi level are averaged over about 0.1 eV, so beside a steep edge they take in its tail.", "The rest of the states lies in shells that aren't named, such as most elements' outer s, or in no orbital, as between the atoms. Most metals' empty p shells aren't projected on, so their neighbours' counts and shares take in part of that weight.", "The empty d shell of Ca is projected on for the shares, and not for the counts.", "The d shell of Ca is wide enough to take in part of the neighbours' states, so its weight at the Fermi level can be too high.", "These states are calculated without spin–orbit coupling, which would split Bi 6p and Pt 5d."], "values": {"filled_shells": {"Pt 5d": {"electrons_per_atom": 9.1, "centre_eV": -3.56, "lower_mark_eV": -5.3, "upper_mark_eV": -2.1}, "Ga 4s": {"electrons_per_atom": 1.3, "centre_eV": -6.83, "lower_mark_eV": -9.0, "upper_mark_eV": -1.6}, "Ga 4p": {"electrons_per_atom": 2.4, "centre_eV": -3.57, "lower_mark_eV": -7.1, "upper_mark_eV": -0.6}, "Bi 6s": {"electrons_per_atom": 1.7, "centre_eV": -11.47, "lower_mark_eV": -13.0, "upper_mark_eV": -3.6}, "Bi 6p": {"electrons_per_atom": 3.3, "centre_eV": -4.1, "lower_mark_eV": -7.6, "upper_mark_eV": -0.6}}, "states_at_the_fermi_level_per_eV_per_atom": 0.37, "mean_states_per_eV_per_atom_in_ranges_from_the_fermi_level": {"−1.5 to 0 eV": 0.36, "−0.3 to 0 eV": 0.31, "0 to 0.3 eV": 0.44, "0 to 1.5 eV": 0.42}, "shares_at_the_fermi_level_percent": {"Ga 4p": 33, "Pt 5d": 24, "Ca 3d": 17, "Bi 6p": 10, "Ga 4s": 4, "Bi 6s": 1, "the rest": 10}, "states_at_the_fermi_level_per_eV_per_atom_of_its_element": {"Ca 3d": 0.32, "Pt 5d": 0.23, "Ga 4s": 0.055, "Ga 4p": 0.41, "Bi 6s": 0.045, "Bi 6p": 0.37}}, "structure": {"cell": {"a": 4.219, "c": 11.195}, "sites": [["Ca", "2g", 0, 0.5, 0.2404], ["Pt", "1a", 0, 0, 0], ["Pt", "1b", 0.5, 0.5, 0], ["Pt", "2g", 0, 0.5, 0.6587], ["Ga", "1c", 0.5, 0.5, 0.5], ["Ga", "2g", 0, 0.5, 0.8749], ["Bi", "1d", 0, 0, 0.5]], "relaxed_in": "r²SCAN", "starting_structure": "a calculated one from the Alexandria database"}, "ground_state": {"method": "r²SCAN", "program": "our DFT code", "energy_above_hull_meV_per_atom": 90, "magnetic_order": "none"}, "notes_on_the_results": {"notes": ["Within 1.5 eV of the Fermi level the density of states, per eV and atom and averaged over about 0.1 eV, is highest (0.48) at +0.75 eV. Within 1.5 eV of the Fermi level it is lowest (0.30) at −0.20 eV."]}, "run_times": {"this_property": ["Our DFT code, r²SCAN single point with density of states, 2 runs (10 atoms, 324 k-points, 1,536-point k-mesh for the density of states): 23 to 28 s each on 16 vCPUs (AMD EPYC).", "Of these, the runs added for the analysis of the shells (methods run: r²SCAN) used 6.1 vCPU-minutes.", "Of these, the runs added for the analysis of the Fermi level (methods run: r²SCAN) used 7.5 vCPU-minutes.", "A calculation may also rest on runs that weren't added for it."]}}